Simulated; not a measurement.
{"film": "amorphous In–Ga–Zn oxide (In:Ga:Zn = 1:1:2)", "defect": "one H in an oxygen vacancy", "series": "Single H atoms in oxygen vacancies in amorphous In–Ga–Zn oxide (In:Ga:Zn = 1:1:2), from site to site", "method": "Plane-wave PAW DFT in our DFT code, at the one k-point (¼, ¼, ¼) and at the film's own fixed lattice. r²SCAN found the structures, with the middle of a smooth cutoff at 330 eV in the searches and then at 540 eV. HSE06, DD-PBE0 and HISS are single points at those structures, at 510 eV. DD-PBE0 has 1/ε∞ = 0.28 of exact exchange, by the film's calculated ε∞, and HISS is a double range-separated hybrid. An even number of electrons was relaxed without spin, and then tested for a lower magnetic state in r²SCAN, but in the hybrids only at saddles with a narrow gap. \"HSE06, relaxed\" is no single point, but has each structure converged again in HSE06. At each charge DFT relaxed starting structures about the site, and for a full shell that stayed there a learned potential proposed more. The lowest form at the site was taken, which needn't be the lowest in the cell. Where hops were searched, it then settled, step by step, into any lower minimum that it reaches with its electrons kept, either over less than 0.2 eV or, if that minimum is no hop away, by a way no higher than its lowest hop. Values are for the settled form unless they say otherwise. Only forms with the H on metal were searched, and a hydroxyl beside trapped electrons may lie lower. Further electrons count as the defect's if a metal within 4.2 Å of the H has a good share of them, so their trap may be a new bond beside it. Some starts at −1 moved metals or an O by 1 to 3 Å to make room for one, and how fast such a form arises is unknown. The learned potential followed up only the first round of those starts, and only where that gave a new or lower form. A formation energy has the Fermi level at the conduction edge, counts O from ½O₂ and H from ½H₂ at rest, and has Kumagai and Oba's correction for a charge's images. A level (q/q′) is the Fermi level at which those charges tie. Levels are counted from the same method's conduction edge in the perfect cell, with its atoms at rest, so a negative one is in the gap and a positive one in the band. That edge is at Γ, from a 2×2×2 mesh. Electrons that spread over more than a quarter of the atoms are the band's, and give no value. Atoms' shares and charges, lengths and harmonic wavenumbers are r²SCAN's. A free energy adds the ideal gas and three modes for each atom that comes or goes, and no other change in the film's vibrations or edges. To see whether the glass itself had relaxed, each full shell's form was undone, with any missing O put back in the best of up to 25 holes. A form one hop away wasn't, and may include such a gain. It's the end of one of the lowest few hops, and others may end lower. In, Ga and Zn count as bonded to O within 2.65, 2.35 and 2.5 Å, and to H within 2.45, 2.2 and 2.25. A bond to O is broken or made if it passes that by 0.15 Å on both sides. Coordinates are in Å from the O, the vacant site, the H or the middle of two H.", "film's_making": "The film is modelled by 8 cubic, periodic and stoichiometric cells of 162 atoms, with no surface and no hydrogen of their own. A learned potential cooled each from a melt, at 30 K/ps from 1,900 to 700 K, at no pressure. Most compositions were cooled more slowly, but those like this one then tend to crystallise. r²SCAN relaxed the cells to zero pressure, though a cube keeps a shear stress of about 1 GPa, and aged them: it put a vacancy (neutral, and +2) or a proton at each O, or a hydride beside each metal atom, relaxed, undid that and relaxed again, and kept any form that was over 0.04 eV lower with no O–O or metal–metal bond. A wider search can still find lower ones. A sputtered or ALD film isn't made so, and its structure may differ.", "known_errors": "At 34 sites r²SCAN's search was repeated with twice the effort and another seed. Of their 60 forms, 49 kept their energy within 0.05 eV. Seven came out lower, by up to 0.4 eV (about 30% of r²SCAN's gap), and four higher, by up to 0.75. Forms in five compositions were relaxed again in cells eight times as large, in r²SCAN at the lower cutoff and with no new search. Some bare vacancies then gave their electrons to the band, and fell by 0.4 to 1.5 eV (30% of r²SCAN's gap or more), so the small cell can hold forms that a film wouldn't. They were all three neutral ones whose filled level lay within 0.3 eV of the conduction edge, three of 13 from there to 0.7, and seven of nine at +1 within 0.6, but none of 13 deeper forms. With electrons kept at the defect, 39 levels moved by 0.05 eV (root mean square; 4% of that gap), and 81 formation energies by 0.06, but 20 others, in which more than five atoms move over 0.5 Å, by 0.18 (15%). At the same structures, 16 r²SCAN levels differed in VASP by 0.04 eV, and 40 formation energies by 0.07 (root mean squares; 3 and 5% of the gap). From each method's conduction edge, 29 levels lay on average 0.57 eV higher in r²SCAN than in the RPA with G₀W₀'s edge, and 0.40 higher in HSE06 (19 and 14% of G₀W₀'s gap). DD-PBE0's and HISS's differed from the RPA's by 2 and 5% of it (root mean squares), though their gaps are 17% wider. Those tests were made before starts that rearrange the film were added at −1. With about twice the starts, that form's energy then stayed within 0.05 eV at 11 of 16 sites, fell at two, by up to 0.7 eV (about half of r²SCAN's gap), and rose at three, by up to 0.5. In cells eight times as large, 20 forms with two electrons trapped beside one H were relaxed again too. Five of the nine whose filled level lay over r²SCAN's conduction edge or within 0.3 eV of it gave them to the band, but none of 11 deeper ones. With their electrons kept, their levels moved by 0.05 eV (root mean square; 3% of r²SCAN's gap). ", "lab_check": "We found no measured thermodynamic level or formation energy of this defect in an amorphous film, so those and their trends with composition are unchecked. In crystalline ZnO, r²SCAN makes H on an O site a shallow donor, as is observed. Five of hydrogen's harmonic wavenumbers in crystalline ZnO and In₂O₃ were 5.3% from measured ones in r²SCAN (root mean square, with the stretches' anharmonicity taken out), which just misses our bar of 5%. This defect's two were 8% low and 5% high. HSE06's gap of amorphous InGaZnO₄ is 21% under measured ones, and DD-PBE0's and HISS's are 8 to 9% over.", "cell": {"atoms": "In18 Ga18 Zn36 O90", "side_Å": 12.73, "film's_density_g/cm³": 5.67}, "site": "cell 4, site 107 (InZn2), an O that was chosen at random, apart from its cell's others", "that_O_in_the_perfect_film": {"its_metals_(and_how_many_O_each_has)": "Zn at 1.92 Å (4 O), Zn at 1.95 Å (4 O), In at 2.11 Å (5 O)", "Bader_charge_e": -1.24, "electron's_potential_energy_over_the_mean_at_O_eV": 0.31, "atoms_within_3.5_Å_xyz": "O 0.00 0.00 0.00; Zn 0.96 -1.65 -0.18; Zn -1.10 -0.75 1.43; In -1.47 0.10 -1.51; Zn 2.10 1.56 -0.23; O -2.47 -1.44 -0.10; O 2.39 0.21 -1.61; O -0.18 1.34 -2.77; O 2.13 -1.66 1.55; O -2.31 1.93 -1.03; O -0.18 -3.11 -1.00; O 2.49 1.44 1.76; O -0.51 -2.40 2.34; O -0.15 0.82 3.31; Zn 1.32 0.11 -3.19; In -0.69 3.11 -1.40"}, "cell's_gap_eV": {"r²SCAN": 1.33, "HSE06": 2.48, "DD-PBE0": 3.46, "HISS": 3.37, "HSE06, relaxed": 2.56}, "calculated_static_permittivity_in_the_correction": 11.5, "charges": [{"charge": "+1", "starting_structures": "26", "hydrogen_is": "H on metal", "hydrogen": [{"nearest_O_Å": 2.743, "its_metals": "Zn at 1.67 Å (3 O), Zn at 1.70 Å (4 O)", "Bader_charge_e": -0.42}], "from_the_chosen_site_Å": 0.32, "film's_change": {"furthest_move": "In by 0.75 Å", "move_over_0.5_Å": "1 In and 1 Zn", "bonds_broken": "1 Zn–O", "bonds_made": "1 In–O and 1 Zn–O"}, "atoms_within_3.5_Å_xyz": "H 0.00 0.00 0.00; Zn -1.13 -0.65 1.04; Zn 0.95 -1.35 -0.40; O 2.18 0.32 -1.64; O -2.47 -1.10 -0.50; O 2.13 -1.40 1.32; In -2.02 0.54 -2.16; Zn 2.31 1.90 -0.50; O -0.52 -2.22 2.06; O -0.18 -2.81 -1.24; O -0.06 1.04 3.03; O -2.56 0.25 2.01; O -0.29 1.54 -2.98; O -2.30 2.28 -1.14; O 2.57 1.70 1.50", "H's_wavenumbers_cm⁻¹": [1413, 1170, 594], "formation_energy_eV": {"r²SCAN": 2.76, "HSE06": 2.87, "DD-PBE0": 3.33, "HISS": 3.54, "HSE06, relaxed": 2.9}, "of_which_the_images'_correction_in_r²SCAN_eV": 0.12, "a_lower_form_one_hop_away": {"hop": "from H on metal to a hydroxyl", "barrier_in_r²SCAN_eV": 1.25, "formation_energy_eV": {"r²SCAN": 2.62, "HSE06": 2.56, "DD-PBE0": 3.03, "HISS": 3.22, "HSE06, relaxed": 2.59}}, "to_add_for_a_free_energy_eV": {"for its H, against 0.05 bar of H₂": {"100 °C": 0.31}, "note": "Those two gases can't be in equilibrium together. In H₂, water sets a far lower potential for O, which wasn't calculated."}}, {"charge": "0", "starting_structures": "11, of which 3 gave electrons to the conduction band", "hydrogen_is": "H on metal", "hydrogen": [{"nearest_O_Å": 2.911, "its_metals": "Zn at 1.67 Å (3 O), Zn at 1.68 Å (4 O)", "Bader_charge_e": -0.43}], "trapped_electrons": {"of_the_highest_filled_level": "In with 4 O has 22% (and gains 0.38 e), In with 5 O has 11% (and gains 0.15 e)", "closest_of_those_metals": "In–In at 3.25 Å, against 3.45 in the perfect film"}, "from_the_chosen_site_Å": 0.6, "film's_change": {"furthest_move": "O by 1.17 Å", "move_over_0.5_Å": "2 O, 1 In, 1 Ga and 1 Zn", "bonds_broken": "1 In–O, 1 Ga–O and 1 Zn–O", "bonds_made": "1 In–O, 1 Ga–O and 1 Zn–O"}, "trapped_electrons'_Kohn–Sham_level_eV": {"r²SCAN": -0.1, "HSE06": -0.6, "DD-PBE0": -1.46, "HISS": -1.09, "HSE06, relaxed": -0.66}, "formation_energy_eV": {"r²SCAN": 3.56, "HSE06": 3.39, "DD-PBE0": 3.4, "HISS": 3.59, "HSE06, relaxed": 3.39}}, {"charge": "−1", "starting_structures": "69, of which 40 gave electrons to the conduction band and 3 trapped their charge elsewhere in the film", "hydrogen_is": "H on metal", "hydrogen": [{"nearest_O_Å": 2.882, "its_metals": "Zn at 1.65 Å (3 O), Zn at 1.67 Å (3 O)", "Bader_charge_e": -0.42}], "trapped_electrons": {"of_the_highest_filled_level": "In with 4 O has 23% (and gains 0.69 e), In with 5 O has 13% (and gains 0.34 e)", "closest_of_those_metals": "In–In at 2.86 Å, against 3.45 in the perfect film"}, "from_the_chosen_site_Å": 0.66, "film's_change": {"furthest_move": "O by 1.22 Å", "move_over_0.5_Å": "4 O, 1 Ga, 1 In and 1 Zn", "bonds_broken": "1 In–O, 1 Ga–O and 1 Zn–O", "bonds_made": "1 In–O, 1 Ga–O and 1 Zn–O"}, "atoms_within_3.5_Å_xyz": "H 0.00 0.00 0.00; Zn 1.04 -1.22 -0.41; Zn -1.05 -0.69 1.10; O 2.29 -1.23 1.24; O -0.07 -2.63 -1.35; O -0.28 -2.12 2.15; O -2.38 0.53 1.82; O 2.37 0.62 -1.82; O -2.59 -1.77 0.33; In -1.97 0.99 -2.27; O 0.15 1.26 2.90; Zn 2.50 2.17 -0.67", "H's_wavenumbers_cm⁻¹": [1452, 1230, 560], "trapped_electrons'_Kohn–Sham_level_eV": {"r²SCAN": -0.16, "HSE06": -0.73, "DD-PBE0": -1.59, "HISS": -1.2, "HSE06, relaxed": -0.75}, "formation_energy_eV": {"r²SCAN": 3.75, "HSE06": 3.32, "DD-PBE0": 2.93, "HISS": 3.23, "HSE06, relaxed": 3.29}, "of_which_the_images'_correction_in_r²SCAN_eV": 0.03, "to_add_for_a_free_energy_eV": {"note": "Those two gases can't be in equilibrium together. In H₂, water sets a far lower potential for O, which wasn't calculated."}}], "level_(+1/−1)_from_the_conduction_edge_eV": {"r²SCAN": 0.49, "HSE06": 0.23, "DD-PBE0": -0.2, "HISS": -0.15, "HSE06, relaxed": 0.2}, "that_level_with_the_lower_forms_one_hop_away_eV": {"r²SCAN": 0.56, "HSE06": 0.38, "DD-PBE0": -0.05, "HISS": 0.0, "HSE06, relaxed": 0.35}, "stable_charge_at_the_conduction_edge,_before_any_hop": {"r²SCAN": "+1", "HSE06": "+1", "DD-PBE0": "−1", "HISS": "−1", "HSE06, relaxed": "+1"}, "those_methods_agree_on_it": false, "formation_energy_of_this_site's_vacancy_with_no_H,_before_any_settling_elsewhere,_by_charge_eV": {"+2": {"r²SCAN": 3.2, "HSE06": 3.37, "DD-PBE0": 4.21, "HISS": 4.23, "HSE06, relaxed": 3.43}, "0": {"r²SCAN": 3.27, "HSE06": 3.1, "DD-PBE0": 3.17, "HISS": 3.55, "HSE06, relaxed": 3.09}}, "energy_of_filling_it_from_H₂,_for_each_H,_with_electrons_at_the_conduction_edge_eV": {"from charge 0 to +1": {"r²SCAN": -0.51, "HSE06": -0.23, "DD-PBE0": 0.16, "HISS": -0.01, "HSE06, relaxed": -0.19}, "from charge +2 to +1": {"r²SCAN": -0.44, "HSE06": -0.5, "DD-PBE0": -0.89, "HISS": -0.7, "HSE06, relaxed": -0.53}}, "notes": ["At charge 0, in r²SCAN, the highest filled level lies over the conduction edge or within 0.6 eV of it, so in a larger cell the band may take its electrons.", "At charge −1, in r²SCAN, the highest filled level lies over the conduction edge or within 0.3 eV of it, so in a larger cell the band may take its electrons.", "At charge −1, the film doesn't go back once the defect is undone, but in r²SCAN stays 0.38 eV over where it began.", "In HISS, the other charge is the stable one after that hop."], "note_on_the_runs": "A run of rough relaxations has up to four, with the time of all and the steps of the longest.", "run_times": ["rough r²SCAN relaxations of a search, in our DFT code, 13 runs (162 atoms): 59 to 308 s each on 8 vCPUs (AMD EPYC).", "relaxations with a learned potential, and not DFT, 2 runs (162 atoms): 6 s each on one shared H100.", "rough r²SCAN relaxations of a search, in our DFT code, 33 runs (162 atoms): 117 to 3,193 s each on 4 vCPUs (AMD EPYC, Intel Xeon).", "r²SCAN relaxation and single point, in our DFT code, 5 runs (162 atoms): 195 to 663 s each on 8 vCPUs (AMD EPYC, Intel Xeon).", "single points in HSE06, DD-PBE0, HISS, with the search for lower states, in our DFT code, 2 runs (162 atoms): 41 s each on one H200.", "HSE06 relaxation and single point, in our DFT code, 2 runs (162 atoms): 25 to 29 s each on one H200.", "r²SCAN force constants by finite differences, in our DFT code, 3 runs (162 atoms): 171 to 214 s each on 8 vCPUs (AMD EPYC).", "single points in HSE06, DD-PBE0, HISS, with the search for lower states, in our DFT code, 2 runs (162 atoms): 51 to 144 s each on one H100.", "HSE06 relaxation and single point, in our DFT code, 2 runs (162 atoms): 31 to 60 s each on one H100.", "the molecule O₂ in each method, in our DFT code (2 atoms): 54 s on one H200.", "the molecule H₂ in each method, in our DFT code (2 atoms): 43 s on one H200.", "rough r²SCAN relaxations of a search, in our DFT code (162 atoms): 8 s on one H200.", "r²SCAN relaxation and single point, in our DFT code (162 atoms): 12 s on one H200.", "single points in r²SCAN, HSE06, DD-PBE0, HISS, with the search for lower states, in our DFT code (162 atoms): 126 s on one H200.", "single points in HSE06, with the search for lower states, in our DFT code (162 atoms): 39 s on one H200."]}